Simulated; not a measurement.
{"formula": "BaBiO3", "space_group": "C2/m", "property": "phonon spectrum", "method": {"name": "harmonic phonons by finite displacements in r²SCAN", "program": "Our DFT code for the forces and phonopy 4.13 for the dynamical matrices, with our own scripts for the force constants, their interpolation and the sums", "known_error": "In our tests of r²SCAN, 11 of 136 crystals with a measured structure had an imaginary mode, and in 7 crystals whose lowest mode was at 20i to 73i cm⁻¹, VASP's lay within 9 cm⁻¹ of it. Those tests had phonopy's usual interpolation, and not this one, which hasn't been tested against measurement. It's least sure for the softest sound waves, which it can make too stiff or too soft, above all in layers, chains or molecules."}, "notes": ["The force constants are from frozen waves at 6 distinct wavevectors, on a superlattice that is at least 12 Å across.", "The LO–TO splitting is from Born charges and ε∞ found by perturbation theory in our DFT code with r²SCAN.", "The optical frequencies at Γ are without the shift of the longitudinal modes.", "The zone's boundary is listed only where a wave doubles the cell.", "A negative frequency is an imaginary one.", "Wavevectors q are in the reciprocal axes of the conventional cell.", "The vibrations are calculated without spin–orbit coupling, which can shift them with such heavy atoms."], "caution": "Some of these results are doubtful; see the notes after them.", "structure": {"cell": {"a": 10.641, "b": 6.15, "c": 6.207, "beta": 125.33}, "sites": [["Ba", "4i", 0.2489, 0, 0.7425], ["Bi", "2a", 0, 0, 0], ["Bi", "2d", 0, 0.5, 0.5], ["O", "4i", 0.2606, 0, 0.1886], ["O", "8j", 0.0396, 0.2577, 0.3011]], "relaxed_in": "r²SCAN", "starting_structure": "a measured one from the Crystallography Open Database"}, "values": {"has_imaginary_modes": true, "most_imaginary_frequency_cm-1": -16, "most_imaginary_at": "q = (1, 0, 0)", "highest_frequency_cm-1": 571, "optical_frequencies_at_gamma_cm-1": [52, 64, 88, 98, 101, 101, 107, 113, 138, 140, 147, 173, 185, 190, 223, 229, 230, 255, 291, 300, 319, 417, 420, 437, 481, 487, 517], "highest_longitudinal_frequency_at_gamma_cm-1": 526, "frequencies_at_zone_boundary_cm-1": {"q = (1, 0, 0)": [-16, 58, 62, 71, 81, 85, 88, 92, 106, 113, 113, 114, 146, 158, 199, 210, 221, 224, 249, 250, 275, 283, 336, 356, 413, 417, 435, 489, 536, 569], "q = (1/2, 1/2, 0)": [35, 55, 62, 73, 75, 88, 96, 118, 119, 131, 134, 137, 138, 153, 172, 197, 210, 224, 254, 272, 277, 294, 325, 331, 332, 339, 493, 498, 501, 547], "q = (1, 0, 1/2)": [37, 49, 64, 70, 76, 77, 83, 112, 119, 126, 133, 139, 143, 144, 155, 177, 223, 236, 240, 261, 270, 294, 331, 332, 344, 356, 494, 497, 506, 551], "q = (0, 0, 1/2)": [39, 56, 60, 68, 72, 83, 85, 101, 104, 118, 130, 141, 143, 157, 165, 174, 214, 245, 247, 260, 269, 281, 329, 335, 351, 352, 495, 497, 505, 551], "q = (1/2, 1/2, 1/2)": [58, 62, 69, 76, 77, 80, 81, 90, 93, 116, 122, 133, 137, 182, 188, 191, 210, 234, 258, 260, 261, 269, 343, 352, 415, 422, 430, 487, 536, 571]}, "dispersion_cm-1": {"(ζ, 0, 0)": {"ζ = 0": [0, 0, 0, 52, 64, 87, 98, 101, 105, 107, 113, 140, 147, 170, 173, 185, 190, 223, 230, 254, 290, 291, 300, 319, 420, 436, 481, 487, 517, 519], "ζ = 1/2*": [-10, 44, 66, 71, 73, 85, 88, 93, 105, 108, 112, 140, 144, 157, 186, 186, 209, 226, 230, 265, 280, 306, 309, 333, 409, 413, 433, 478, 535, 552], "ζ = 1": [-16, 58, 62, 71, 81, 85, 88, 92, 106, 113, 113, 114, 146, 158, 199, 210, 221, 224, 249, 250, 275, 283, 336, 356, 413, 417, 435, 489, 536, 569]}, "(0, ζ, 0)": {"ζ = 0": [0, 0, 0, 52, 64, 98, 101, 101, 103, 107, 113, 138, 147, 163, 176, 185, 194, 229, 230, 255, 281, 291, 300, 319, 417, 437, 481, 487, 517, 519], "ζ = 1/2*": [47, 54, 59, 71, 84, 86, 96, 99, 112, 118, 137, 147, 150, 152, 178, 206, 212, 220, 240, 265, 277, 300, 324, 331, 354, 402, 426, 506, 523, 553], "ζ = 1": [-16, 58, 62, 71, 81, 85, 88, 92, 106, 113, 113, 114, 146, 158, 199, 210, 221, 224, 249, 250, 275, 283, 336, 356, 413, 417, 435, 489, 536, 569]}, "(0, 0, ζ)": {"ζ = 0": [0, 0, 0, 52, 64, 87, 98, 101, 102, 107, 114, 140, 141, 172, 173, 185, 190, 223, 229, 247, 291, 300, 301, 319, 420, 429, 481, 487, 517, 522], "ζ = 1/4*": [31, 41, 62, 70, 80, 84, 92, 96, 96, 102, 111, 137, 145, 167, 173, 180, 205, 226, 237, 251, 285, 293, 324, 336, 380, 384, 488, 492, 509, 542], "ζ = 1/2": [39, 56, 60, 68, 72, 83, 85, 101, 104, 118, 130, 141, 143, 157, 165, 174, 214, 245, 247, 260, 269, 281, 329, 335, 351, 352, 495, 497, 505, 551]}}, "density_of_states": {"bin_width_cm-1": 40, "percent_of_modes": [2, 15, 17, 12, 8, 8, 9, 4, 7, 3, 4, 2, 4, 5, 1], "percent_imaginary": "<0.1"}, "mean_frequency_cm-1": null, "zero_point_energy_meV_per_atom": null, "vibrational_entropy_J_per_K_mol_atoms": null, "isochoric_heat_capacity_J_per_K_mol_atoms": null}, "measured": ["Measured: highest zone-centre phonon 565 cm⁻¹ (breathing-distorted perovskite, Raman scattering).", "Measured: highest zone-centre phonon 570 cm⁻¹ (monoclinic distorted perovskite, Raman scattering)."], "ground_state": {"method": "r²SCAN", "program": "our DFT code", "energy_above_hull_meV_per_atom": 0, "magnetic_order": "none"}, "notes_on_the_results": {"notes": ["For the interpolation, each force constant, apart from the dipoles' part, which is summed by Ewald's method, is shared among its pair's periodic images, with weights that fall as the seventh power of their distance, and the shares are then adjusted to meet Born and Huang's conditions of rotational invariance and zero stress. That leaves the modes at the superlattice's own wavevectors as they were calculated.", "There are imaginary modes at 1 of the 6 wavevectors that were calculated. The lowest calculated mode is 16i cm⁻¹ at the zone-boundary point q = (1, 0, 0). It has 57% of its kinetic energy on Ba and 43% on O. O moves furthest. So the crystal would probably distort at 0 K, unless zero-point motion prevents it. Heat can make such a structure stable, which harmonic phonons can't show.", "The sums over the modes don't count as values, since they need every mode to be real. With every imaginary mode taken as a real one of the same size, the sums over the zone give a mean frequency of 224 cm⁻¹, a zero-point energy of 41.6 meV per atom, and at 298 K an entropy of 30.7 and a heat capacity of 22.0 J/(K·mol of atoms).", "The dispersion's lines are in the reciprocal axes of the conventional cell, and run from Γ up to the wave that doubles the primitive cell. A point with * is interpolated, which is least sure for the lowest branches, and can make a real mode imaginary, or an imaginary one real. At ζ = 0 the longitudinal modes have their shift for that direction.", "The remaining notes are on the crystal's structure and ground state.", "In r²SCAN, a gap as narrow as this crystal's is often half the real one, or less."]}, "run_times": {"this_property": ["Our DFT code, r²SCAN single point, 85 runs: from 5 s (10 atoms, 384 k-points) to 75 s (20 atoms, 192 k-points) on 16 vCPUs, summing to 37 min.", "Our DFT code, r²SCAN DFPT permittivity and Born charges with their ground state (10 atoms, 5×5×5 k-mesh, 6×6×6 k-mesh for the field's response in a reduced basis): 91 s on 16 vCPUs (AMD EPYC).", "phonopy, phonon spectrum and thermal properties from given force constants (10 atoms): 4 s on 4 vCPUs (Intel Xeon).", "phonopy, phonon spectrum and thermal properties from given force constants (10 atoms): 29 s on 1 vCPU (Intel Xeon).", "phonopy, phonon density of states from given force constants (10 atoms): 9 s on 1 vCPU (Intel Xeon).", "phonopy, phonon dispersion from given force constants (10 atoms): 1 s on 1 vCPU (Intel Xeon).", "Together these used 10 vCPU-hours."]}}